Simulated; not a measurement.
{"formula": "Ti4Fe2As3", "space_group": "Amm2", "property": "relaxed structure and formation energy", "method": {"name": "r²SCAN", "program": "dft", "known_error": "On magnetic metals in our tests, it missed measured formation enthalpies by 0.08 eV per atom and volumes by 2% on average. Its competing phases and elements may have used any of our builds. Put on one zero, their energies agreed within 0.13 meV per atom in nine of ten, but about one magnetic run in fifty ended in another state."}, "notes": ["A learned potential took the relaxation's first steps, and DFT finished it. No distortion of lower symmetry was looked for, except any that an order of spins or orbitals brings, so the crystal may be unstable against one.", "The hull is built from a list of measured and predicted phases of these elements, in the same method. Most of those were relaxed by a learned potential and then loosely by DFT, which in a few left the potential's cell as it was.", "In our tests the cohesive energies of 22 transition metals missed by 0.4 eV per atom on average, and a compound carries its elements' errors in proportion.", "The states at the Fermi level are averaged over about 0.1 eV.", "A label such as Ti1 counts that element's sites, in the structure's order.", "Our list of phases has no other structure of this formula, so none was compared.", "r²SCAN puts the magnetic metals Cr, Fe and Co too low in energy beside many of their compounds, so one that has been made can seem unstable, most of all where that element is among its competing phases. In our tests, the formation energies of CoSb, Co₂P, Zr₂Co, HfCo₂, FeGe, FeSi and Cr₃Si lay about 0.1 to 0.2 eV per atom above measured ones, but those of Pt's alloys with Cr or Fe (CrPt₃, FePt, FePt₃ and Fe₃Pt) lay about as far below.", "r²SCAN can give a metal moments that are too large, or that the real one lacks, and can choose the wrong order."], "values": {"formation_energy_eV_per_atom": -0.756, "energy_above_hull_meV_per_atom": 47, "cohesive_energy_eV_per_atom": 4.83, "band_gap_eV": 0.0, "states_at_fermi_level_per_eV_per_atom": 0.43, "unenhanced_sommerfeld_coefficient_mJ_per_K2_per_mol_of_atoms": 1.01, "density_g_per_cm3": 6.65, "volume_Å3_per_atom": 14.64, "magnetic_order": "antiferromagnetic", "kind_of_order_is_decided_in_this_method": true, "net_moment_μB_per_formula_unit": 0.0, "dimensions_of_bonding": 3, "is_polar": true, "nearest_neighbours_Å": {"Fe–As": 2.4, "Ti–As": 2.48}, "neighbours": {"Ti1": "5 As (1 at 2.59 and 4 at 2.66 Å), 8 Ti (2 at 2.87 and 6 at 3.45 to 3.49 Å) and 4 Fe at 2.94 Å", "Ti2": "4 As (2 at 2.48 and 2 at 2.55 Å), 8 Ti (2 at 2.87, 4 at 2.91 and 2 at 3.49 Å) and 2 Fe at 2.90 Å [TiAs₄ tetrahedron, angles 90 to 118°]", "Ti3": "5 As (2 at 2.65, 2 at 2.67 and 1 at 2.73 Å), 4 Fe (2 at 2.82 and 2 at 2.94 Å) and 8 Ti (2 at 2.91 and 6 at 3.45 to 3.49 Å)", "Fe": "4 As (2 at 2.40, 1 at 2.47 and 1 at 2.48 Å), 7 Ti (2 at 2.82, 1 at 2.90 and 4 at 2.94 Å) and 1 Fe at 2.93 Å [FeAs₄ tetrahedron, angles 94 to 118°]", "As1": "4 Fe at 2.40 Å and 5 Ti (2 at 2.48, 1 at 2.59 and 2 at 2.73 Å) [AsFe₄Ti₅ tricapped trigonal prism]", "As2": "2 Fe at 2.47 and 2.48 Å and 7 Ti at 2.55 to 2.67 Å"}, "lowest_mixture_of_other_formulas": [{"formula": "Ti3As2", "space_group": "Pnma", "share_of_atoms": 0.556, "formation_energy_eV_per_atom": -1.021, "structure_is_by_analogy": true}, {"formula": "TiAs", "space_group": "P6_3/mmc", "share_of_atoms": 0.222, "formation_energy_eV_per_atom": -1.06, "structure_is_from": "the Materials Project"}, {"formula": "Fe", "share_of_atoms": 0.222}], "energy_above_that_mixture_meV_per_atom": 47}, "structure": {"cell": {"a": 3.494, "b": 11.382, "c": 6.628}, "sites": [["Ti", "2a", 0, 0, 0], ["Ti", "2b", 0.5, 0, 0.3431], ["Ti", "4d", 0, 0.2026, 0.3871], ["Fe", "4e", 0.5, 0.1288, 0.72], ["As", "2a", 0, 0, 0.6088], ["As", "4e", 0.5, 0.1681, 0.0885]], "relaxed_in": "r²SCAN", "before_relaxation": {"source": "a calculated one, made by putting other elements into a structure from the Materials Project or the Crystallography Open Database and relaxing it with the learned potential PET-OMat", "space_group": "Amm2", "cell": {"a": 3.507, "b": 11.335, "c": 6.633}, "sites": [["Ti", "2a", 0, 0, 0], ["Ti", "2b", 0.5, 0, 0.3429], ["Ti", "4d", 0, 0.2045, 0.3773], ["Fe", "4e", 0.5, 0.1286, 0.72], ["As", "2a", 0, 0, 0.61], ["As", "4e", 0.5, 0.1695, 0.0835]]}}, "notes_on_the_results": {"notes": ["Through their 5 As, Ti1 and Ti3 each share edges with 8 Ti and 4 Fe, and corners with 12 Ti (Ti–As–Ti 115 to 139°) and 4 Fe. Through its 4 As, Ti2 shares edges with 6 Ti and 2 Fe, and corners with 8 Ti (Ti–As–Ti 90 to 139°) and 8 Fe. Through its 4 As, Fe shares edges with 7 Ti and 1 Fe, and corners with 10 Ti and 6 Fe (Fe–As–Fe 94 to 144°).", "The formation energy is relative to ω-Ti (lower in r²SCAN than its usual form), ferromagnetic bcc Fe and black As (not its usual form)."]}, "run_times": {"relaxation_and_ground_state": ["The learned potential PET-OMat, first guess at the structure, which DFT may not use (9 atoms): 14 s on 4 vCPUs (AMD EPYC).", "r²SCAN single point (9 atoms, 64 k-points, spin-polarised): 18 s on 4 vCPUs (Intel Xeon 6975P-C).", "r²SCAN single point (9 atoms, 720 k-points, spin-polarised): 24 s on 16 vCPUs (Intel Xeon).", "r²SCAN relaxation (9 atoms, 324 k-points, spin-polarised, 7 steps): 63 s on 4 vCPUs (Intel Xeon 6975P-C).", "r²SCAN single point, 16 runs: from 14 s (9 atoms, 240 k-points, light settings) to 2.6 min (9 atoms, 720 k-points, spin-polarised) on 4 vCPUs, summing to 12 min.", "r²SCAN single point, 4 runs (18 atoms, spin-polarised, light settings): from 16 s (5×5×5 k-mesh) to 22 s (120 k-points) on 16 vCPUs (Intel Xeon), summing to 74 s.", "r²SCAN single point (18 atoms, 180 k-points, spin-polarised, light settings): 4 s on one H100 GPU.", "r²SCAN relaxation (9 atoms, 288 k-points, spin-polarised, 6 steps): 4.3 min on 4 vCPUs (Intel Xeon).", "r²SCAN relaxation (18 atoms, 144 k-points, spin-polarised, 6 steps): 6 s on one H100 GPU.", "r²SCAN single point with band energies (9 atoms, 720 k-points, bands at 466 k-points, spin-polarised): 32 s on 16 vCPUs (AMD EPYC).", "Together these used 1.7 vCPU-hours and 10 s of an H100."]}}